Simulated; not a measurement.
{"material": "amorphous SiO₂/largely crystalline HfO₂ with an oxide layer of 50% Ga and 50% V", "family": "dipole layers between amorphous silica and largely crystalline hafnia", "design": {"dopant": "V", "codopant": "Ga", "share": 50}, "added_cations_1e14_per_cm2": {"Ga": 3.63, "V": 3.63}, "method": "Learned potentials made this structure. NEP89 quenched the two films, and PET-MAD relaxed them, and then, with every mass set to 25 u, melted the middle of the stack at 5000 K, held it at 3200 K for 4.5 ps, cooled it to 1400 K in 9 ps and then to 100 K, and relaxed it. r²SCAN at 500 eV (PAW, Γ point, dipole correction) then relaxed it for up to 12 steps, towards 0.12 eV/Å. Atoms tagged 0 stayed where the potentials put them, and those tagged 2 moved as one body. The undoped stacks' and crystalline oxides' values were calculated beforehand in the DFT code, with the same PAW files. A threshold shift is the vacuum step of a blank, which is the same stack with a layer of HfO₂, less this stack's.", "check_against_measurements": "This method missed its check: for six elements, differences between mean shifts were 0.32 V off, where 0.25 was allowed and predicting no change gives 0.44. That supports a large change's direction, and not its size. The other quantities are unchecked. No measured shift was compared for Ga. No measured shift was compared for V.", "limits": "There is no silicon channel, gate metal or fixed charge, and the layer was put at the interface by hand. The potentials have no explicit long-range electrostatics. PET-MAD's energies favour large dipoles more than r²SCAN's do, so it probably exaggerates differences between layers. The slab's free faces can set its gap. The melt's height is fixed by an assumed volume for each oxide, which the added thickness mostly repeats.", "note": "This is one small glass. Its step scatters from glass to glass by 0.6 to 1.2 V, depending on the layer, so only the mean of many is a prediction. A state's shares are as the DFT code divides it among the atoms, and another division would give other shares.", "zero_of_the_shifts": "The blank only adds HfO₂ to HfO₂, which should shift nothing, yet its vacuum step lies 0.26 ± 0.05 V from that of the stack with no layer, for an unknown cause. So the zero of these shifts is unsure by about that much, and those from the blank were mostly more negative than the measured ones. This layer's mean shift is negative from the blank and positive from the stack with no layer, so the calculation doesn't show which way it moves a threshold.", "threshold_shift_of_all_cells_V": {"mean": -0.063, "standard_error": 0.073, "cells": 124, "mean_from_the_stack_with_no_layer": 0.216}, "r2SCAN": {"vacuum_step_hafnia_less_silica_eV": -0.818, "slab_gap_eV": 2.107, "highest_filled_state_shares": {"O": 0.94, "Si": 0.0, "Hf": 0.04, "Ga": 0.0, "V": 0.02}, "lowest_empty_state_shares": {"O": 0.28, "Si": 0.0, "Hf": 0.03, "Ga": 0.0, "V": 0.7}, "threshold_shift_V": -1.077, "largest_force_left_eV_per_angstrom": 0.064, "dopants": {"Ga": {"effective_coordination_number": 4.09, "oxygen_bond_angstrom": 1.866, "share_of_its_oxygens_on_Si": 0.47, "share_of_its_oxygens_on_Hf": 0.47}, "V": {"effective_coordination_number": 3.66, "oxygen_bond_angstrom": 1.737, "share_of_its_oxygens_on_Si": 0.11, "share_of_its_oxygens_on_Hf": 0.72}}, "Si_O_Si_bridges": 40, "oxygens_on_one_Si": 16, "O_O_bonds": 0}, "structure_from_the_learned_potentials": {"cell_angstrom": [10.5, 10.5, 29.0], "elements": "O O O O Si Si O Si Si Si Si O O Si O O O O Si O O O Si O O O Si Si O Si Si Si Si O O O O Si O O O Si O Si O O O O Si O O O O O O Si Si O Si O O O O O Si O O O O Si O O Hf O O O O O O O O O O O O O O Hf O Hf O Hf O O Hf O O O O O Hf Hf O Hf O O O O O Hf O Hf Hf Hf O Hf O Hf O Hf O O O O O O Hf Hf Hf O Hf O O O Hf Hf Hf O O O O Hf Hf O Ga O O O O O Ga O V O V O O O O O O V Ga V O Ga O O", "tags": "111001101011111101001001001001000101011101111011100000110100111010100101112111121122211222112212121121212222222112221212121211122212112121121112111111111111111111111111", "positions_angstrom": [[1.696, 3.384, 10.561], [9.768, 7.439, 11.274], [0.565, 6.664, 13.5], [1.158, 9.436, 7.14], [10.282, 9.322, 7.946], [7.495, 10.229, 11.82], [5.309, 1.308, 14.548], [3.871, 9.848, 6.454], [1.0, 0.843, 15.703], [7.702, 5.45, 6.406], [3.342, 0.452, 9.162], [4.66, 6.158, 15.713], [1.196, 5.821, 10.984], [10.232, 8.957, 11.058], [3.538, 10.164, 10.572], [4.094, 4.922, 13.393], [6.388, 6.367, 6.206], [3.482, 7.354, 17.634], [8.786, 3.986, 8.799], [4.925, 8.612, 6.284], [10.247, 4.543, 9.166], [4.45, 1.598, 8.776], [5.206, 7.167, 6.967], [7.367, 0.039, 13.409], [5.641, 7.363, 8.532], [8.546, 9.056, 5.366], [0.918, 7.056, 15.042], [4.771, 2.083, 7.262], [7.656, 3.997, 5.671], [1.246, 4.727, 9.792], [1.164, 9.407, 5.528], [3.706, 4.853, 7.862], [9.131, 0.048, 5.769], [4.766, 5.001, 9.119], [3.899, 6.18, 6.927], [8.1, 3.566, 10.263], [9.299, 10.493, 7.399], [8.617, 2.226, 11.202], [2.056, 0.329, 14.515], [5.805, 8.29, 18.048], [9.624, 7.906, 7.486], [1.213, 1.866, 10.593], [1.195, 9.148, 11.742], [7.911, 2.053, 17.068], [1.86, 1.129, 11.893], [0.422, 7.996, 5.12], [1.847, 1.127, 9.276], [6.845, 6.199, 10.423], [5.376, 6.387, 9.794], [3.931, 3.467, 7.031], [6.352, 2.299, 7.13], [4.395, 0.877, 6.219], [0.125, 0.099, 5.063], [2.744, 9.601, 5.269], [6.337, 2.227, 17.231], [2.954, 9.481, 14.589], [9.46, 7.758, 5.85], [10.081, 1.827, 10.621], [7.792, 2.586, 6.477], [8.871, 6.288, 5.63], [9.381, 5.125, 12.274], [8.573, 2.672, 12.729], [9.057, 9.81, 11.718], [8.246, 1.367, 5.487], [2.48, 10.126, 11.806], [8.867, 2.793, 7.688], [10.114, 0.004, 15.515], [2.251, 5.004, 8.561], [7.91, 5.144, 8.011], [0.039, 6.242, 12.052], [3.472, 9.816, 8.042], [10.44, 9.375, 9.524], [0.259, 4.118, 16.86], [10.18, 7.661, 15.923], [1.518, 9.469, 23.935], [8.244, 6.24, 20.265], [5.474, 6.444, 19.898], [1.785, 0.312, 16.99], [4.461, 4.49, 17.895], [6.761, 5.971, 23.937], [8.541, 0.741, 17.775], [1.505, 7.995, 19.332], [1.833, 7.719, 22.118], [9.576, 9.474, 23.885], [9.572, 5.978, 23.892], [10.256, 9.471, 18.334], [0.1, 3.358, 18.835], [5.613, 0.721, 23.506], [4.363, 4.228, 21.924], [8.205, 5.974, 22.415], [5.572, 7.286, 13.657], [5.547, 8.043, 16.175], [4.363, 0.721, 21.92], [7.088, 4.223, 22.122], [3.71, 7.54, 19.581], [7.088, 0.722, 22.121], [3.062, 5.73, 20.239], [4.319, 5.981, 23.883], [8.708, 3.412, 17.396], [0.678, 2.452, 15.804], [5.617, 4.223, 23.509], [6.905, 7.879, 19.646], [7.087, 7.723, 22.124], [1.623, 4.239, 19.798], [1.836, 0.721, 22.117], [9.615, 0.722, 21.931], [9.575, 2.472, 23.886], [6.762, 9.473, 23.937], [1.833, 4.225, 22.112], [2.951, 9.47, 22.401], [4.32, 9.474, 23.874], [9.4, 0.595, 19.729], [8.073, 3.852, 14.277], [0.37, 0.721, 23.512], [9.614, 4.225, 21.932], [5.612, 7.722, 23.51], [7.696, 7.721, 15.751], [0.371, 4.222, 23.513], [9.707, 5.76, 17.899], [0.368, 7.72, 23.516], [3.887, 0.505, 18.612], [1.517, 5.967, 23.936], [8.551, 9.279, 20.301], [1.518, 2.474, 23.929], [5.499, 2.107, 20.025], [3.055, 2.914, 20.283], [1.824, 10.031, 18.774], [2.953, 5.972, 22.404], [8.203, 9.473, 22.414], [4.32, 2.473, 23.874], [4.958, 4.188, 19.867], [6.762, 2.472, 23.933], [0.251, 5.676, 20.172], [6.822, 4.214, 19.093], [8.205, 2.472, 22.412], [9.038, 9.338, 16.672], [2.952, 2.474, 22.399], [3.247, 9.456, 20.314], [8.529, 2.398, 20.264], [9.615, 7.719, 21.931], [9.223, 5.073, 15.422], [10.068, 7.466, 19.607], [8.83, 4.299, 19.5], [4.362, 7.721, 21.922], [7.748, 5.177, 11.481], [6.84, 4.876, 13.031], [1.979, 4.58, 17.85], [8.028, 2.017, 15.361], [6.296, 4.209, 15.235], [4.284, 9.359, 15.451], [3.188, 5.684, 16.93], [4.397, 7.064, 10.892], [6.744, 0.729, 14.86], [7.095, 5.72, 17.07], [5.337, 5.539, 14.116], [6.909, 9.968, 16.04], [6.338, 9.228, 11.412], [7.482, 1.109, 10.936], [3.479, 9.421, 12.947], [5.925, 9.715, 20.107], [2.062, 8.186, 14.899], [8.519, 6.394, 16.62], [5.052, 8.191, 12.134], [4.806, 0.539, 19.992], [0.809, 0.828, 19.772], [6.089, 4.062, 17.17], [1.525, 5.723, 15.782], [8.436, 7.793, 18.143]]}, "structure_after_r2SCAN": {"cell_angstrom": [10.5, 10.5, 29.0], "elements": "O O O O Si Si O Si Si Si Si O O Si O O O O Si O O O Si O O O Si Si O Si Si Si Si O O O O Si O O O Si O Si O O O O Si O O O O O O Si Si O Si O O O O O Si O O O O Si O O Hf O O O O O O O O O O O O O O Hf O Hf O Hf O O Hf O O O O O Hf Hf O Hf O O O O O Hf O Hf Hf Hf O Hf O Hf O Hf O O O O O O Hf Hf Hf O Hf O O O Hf Hf Hf O O O O Hf Hf O Ga O O O O O Ga O V O V O O O O O O V Ga V O Ga O O", "tags": "111001101011111101001001001001000101011101111011100000110100111010100101112111121122211222112212121121212222222112221212121211122212112121121112111111111111111111111111", "positions_angstrom": [[1.695, 3.334, 10.536], [9.823, 7.42, 11.301], [0.703, 6.55, 13.465], [1.158, 9.436, 7.14], [10.282, 9.322, 7.946], [7.561, 10.22, 11.999], [5.234, 1.124, 14.901], [3.871, 9.848, 6.454], [1.227, 0.661, 15.671], [7.702, 5.45, 6.406], [3.379, 0.435, 9.173], [4.909, 5.906, 15.685], [1.249, 5.792, 10.954], [10.253, 8.953, 11.097], [3.614, 10.168, 10.582], [4.254, 4.69, 13.375], [6.388, 6.367, 6.206], [3.8, 7.132, 17.518], [8.786, 3.986, 8.799], [4.925, 8.612, 6.284], [10.246, 4.541, 9.168], [4.45, 1.598, 8.776], [5.206, 7.167, 6.967], [7.281, 0.204, 13.512], [5.641, 7.363, 8.532], [8.546, 9.056, 5.366], [1.09, 6.885, 15.004], [4.771, 2.083, 7.262], [7.656, 3.997, 5.671], [1.254, 4.689, 9.782], [1.164, 9.407, 5.528], [3.706, 4.853, 7.862], [9.131, 0.048, 5.769], [4.79, 4.985, 9.092], [3.899, 6.18, 6.927], [8.136, 3.489, 10.246], [9.299, 10.493, 7.399], [8.695, 2.127, 11.144], [2.264, 0.181, 14.453], [5.987, 8.005, 18.148], [9.624, 7.906, 7.486], [1.245, 1.804, 10.571], [1.264, 9.102, 11.693], [8.307, 1.847, 16.975], [1.894, 1.07, 11.876], [0.422, 7.996, 5.12], [1.879, 1.073, 9.26], [6.881, 6.12, 10.411], [5.417, 6.354, 9.781], [3.931, 3.467, 7.031], [6.352, 2.299, 7.13], [4.395, 0.877, 6.219], [0.125, 0.099, 5.063], [2.744, 9.601, 5.269], [6.69, 1.895, 17.052], [3.125, 9.307, 14.551], [9.46, 7.758, 5.85], [10.124, 1.729, 10.496], [7.792, 2.586, 6.477], [8.871, 6.288, 5.63], [9.453, 5.088, 12.243], [8.82, 2.569, 12.658], [9.138, 9.782, 11.902], [8.246, 1.367, 5.487], [2.55, 10.07, 11.811], [8.867, 2.793, 7.688], [10.356, -0.206, 15.489], [2.251, 5.004, 8.561], [7.91, 5.144, 8.011], [0.106, 6.206, 12.03], [3.472, 9.816, 8.042], [10.372, 9.367, 9.542], [0.524, 3.961, 16.801], [10.327, 7.451, 15.872], [1.891, 9.193, 23.87], [8.584, 5.955, 20.203], [5.833, 6.121, 19.869], [2.056, 0.114, 16.926], [4.745, 4.217, 17.838], [7.134, 5.694, 23.872], [8.895, 0.546, 17.727], [1.854, 7.736, 19.233], [2.206, 7.442, 22.053], [9.949, 9.198, 23.82], [9.945, 5.702, 23.827], [10.56, 9.2, 18.242], [0.422, 3.135, 18.77], [5.986, 0.445, 23.441], [4.736, 3.952, 21.86], [8.578, 5.698, 22.35], [5.709, 7.036, 13.577], [5.686, 7.807, 16.251], [4.736, 0.445, 21.854], [7.462, 3.947, 22.057], [4.104, 7.281, 19.496], [7.461, 0.446, 22.056], [3.428, 5.464, 20.151], [4.692, 5.705, 23.818], [9.009, 3.217, 17.387], [0.907, 2.262, 15.777], [5.99, 3.946, 23.444], [7.249, 7.592, 19.647], [7.46, 7.447, 22.059], [1.963, 3.987, 19.735], [2.209, 0.445, 22.052], [9.988, 0.446, 21.866], [9.948, 2.196, 23.821], [7.135, 9.197, 23.872], [2.206, 3.949, 22.047], [3.324, 9.194, 22.336], [4.693, 9.197, 23.809], [9.756, 0.315, 19.68], [8.301, 3.674, 14.233], [0.743, 0.444, 23.447], [9.987, 3.949, 21.867], [5.986, 7.446, 23.445], [7.815, 7.492, 15.76], [0.744, 3.945, 23.448], [9.998, 5.572, 17.868], [0.741, 7.443, 23.451], [4.234, 0.166, 18.51], [1.89, 5.691, 23.871], [8.904, 9.0, 20.241], [1.891, 2.198, 23.864], [5.821, 1.817, 19.932], [3.392, 2.645, 20.207], [2.175, 9.761, 18.681], [3.326, 5.696, 22.339], [8.576, 9.196, 22.348], [4.693, 2.197, 23.808], [5.276, 3.92, 19.812], [7.135, 2.196, 23.868], [0.617, 5.429, 20.131], [7.129, 3.873, 19.005], [8.578, 2.196, 22.347], [9.275, 9.137, 16.644], [3.325, 2.198, 22.334], [3.607, 9.182, 20.241], [8.889, 2.117, 20.211], [9.988, 7.443, 21.866], [9.434, 4.874, 15.409], [10.425, 7.175, 19.514], [9.141, 4.014, 19.456], [4.735, 7.445, 21.856], [7.814, 5.117, 11.47], [6.974, 4.643, 12.994], [2.256, 4.394, 17.775], [8.354, 1.856, 15.296], [6.526, 3.956, 15.195], [4.472, 9.079, 15.364], [3.462, 5.44, 16.856], [4.451, 7.023, 10.888], [6.73, 0.688, 15.127], [7.35, 5.449, 17.077], [5.517, 5.319, 14.056], [7.048, 9.777, 16.092], [6.484, 9.129, 11.584], [7.551, 1.009, 10.968], [3.576, 9.272, 12.894], [6.292, 9.47, 20.098], [2.189, 8.054, 14.889], [8.718, 6.203, 16.611], [5.146, 8.084, 12.163], [5.142, 0.248, 19.92], [1.167, 0.53, 19.707], [6.356, 3.766, 17.102], [1.73, 5.555, 15.715], [8.674, 7.569, 18.097]]}, "run_times": ["melt and quench of 2 cells with the learned potential PET-MAD, 64 runs (168 atoms): 2,579 to 6,578 s each on 4 vCPUs (AMD EPYC, Intel Xeon).", "r²SCAN relaxation, 128 runs (168 atoms): 126 to 1,663 s each on 16 vCPUs (AMD EPYC, Intel Xeon).", "HSE06 single point, 4 runs (168 atoms): 616 to 1,709 s each on 16 vCPUs (AMD EPYC, Intel Xeon)."]}